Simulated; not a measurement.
{"material": "amorphous Tm₂O₃ on monolayer WS₂", "family": "amorphous insulators on monolayer channels", "design": {"channel": "WS2", "host": "Tm", "guest": null, "share": 0.3, "nitrogen": 0}, "what": "one periodic stack of amorphous Tm₂O₃ and monolayer WS₂, with two interfaces", "formula": "Tm44W12H8O70S24", "method": "A stack is periodic, with one perfect trigonal prismatic sheet of 12 formula units between the two faces of a film of the insulator. The film was melted and quenched alone by the learned potential PET-MAD, with every mass set to 25 u, and four hydrogens on each face, which extra anions balance (two H₂O in an oxide). Restraints kept it within 21 Å, the anions apart, and each hydrogen on an anion near its face. That potential, with D3's dispersion, laid the sheet on the film and set the stack's height. Then r²SCAN+rVV10 relaxed its atoms for up to about eight steps at Γ, and r²SCAN at one other k-point lined up the sheet and the film's middle by the potentials at their atoms. The insulator's edges are medians over 6 cells of the glass alone, which PET-MAD quenched and r²SCAN relaxed. They are from PBE0 with 1/ε∞ of exact exchange, in one snapshot of PET-MAD's zero-point and 300 K vibrations. The sheet is cut from the 2H crystal, as r²SCAN+rVV10 relaxes that. Its edges are the free sheet's in HSE06, each moved as spin–orbit coupling moves r²SCAN's. The code is our DFT code, but for the crystal, the spin–orbit shifts and the glass's ε∞, which are VASP's.", "check_against_measurements": {"summary": "This method failed its check, against 20 barriers for holes by photoemission on MoS₂ and WS₂ of one or more layers. A change of insulator was 1.31 eV off (root mean square), where 0.5 was allowed and predicting no change gives 1.28. The values were 1.0 eV off, and the worst, one each of TiO₂ and ZnO, 2.5 eV. Three changes of channel on silica were 0.95 eV off, against 0.57. Six conduction edges by internal photoemission were from 0.4 eV too low to 1.4 eV too high. These figures are from before hydrogen was tethered to the anions in the melt. The channel's gap, which the barrier for electrons subtracts, is unchecked, as are the density, the permittivity and the bonds.", "properties": {}}, "known_limit": "Where our DFT code holds a lanthanide's 4f shell in the core, it uses pslibrary's PAW files with an added f projector. That projector was set by agreement with VASP, so a repeat in VASP isn't wholly independent.", "caveats": ["The barriers rest on the dipoles of the film's faces, which the potential and the assumed amount of hydrogen set, and the standard errors leave that out. The potential feels no long-range field, and nothing keeps a film unpolarised. So a stack's barriers are for the film's middle, between faces whose own can differ by 2 eV. An insulator that is grown on a sheet may meet it quite differently, and its screening of the sheet's gap isn't included.", "A stack has a gap if r²SCAN gives it over 0.3 eV at its one k-point. The others are averaged in, and the mean is unsound if they are the majority.", "The learned potential treated Tm as Lu. DFT has Tm with its 4f shell in the core, so the edges leave out any 4f levels.", "By our own rule, a cell is partly crystallised if its cations' strongest Bragg peak is over half a perfect crystal's. Glassy ones have 0.15 to 0.4 of it, and some lie between.", "The hybrid's gaps of these glasses can miss those of real films by about 2 eV either way. Silica's is 9.9 eV against a measured 8.9 (Afanas'ev and Stesmans, 2000).", "The quick quench leaves defects in some films, such as molecules of water, or silicon with under four anions."], "this_stack": {"electron_barrier_ev": 2.444, "hole_barrier_ev": 1.121, "r2scan_gap_at_one_k_point_ev": 1.727}, "mean_of_all_stacks": {"electron_barrier_ev": 2.866, "hole_barrier_ev": 0.7, "percent_with_a_gap": 100.0}, "partly_crystallised": false, "strongest_bragg_peak_of_the_cations": 0.373, "closest_pair_across_without_hydrogen": {"atoms": "S–O", "angstrom": 2.92}, "hydrogens_on_no_anion": 0, "oxygens_with_two_or_more_hydrogens": 0, "quench_ps": 14.7, "structure_from_learned_potential": {"lattice_angstrom": [[10.97, 0.0, 0.0], [-5.485, 9.5, 0.0], [0.0, 0.0, 25.676]], "sites_fractional": [["W", 0.1673, 0.6719, 0.0479], ["S", 0.8345, 0.3393, 0.9879], ["S", 0.8358, 0.3391, 0.1096], ["W", 0.3347, 0.0049, 0.0485], ["S", 0.9988, 0.6714, 0.9882], ["S", 0.0018, 0.6721, 0.1098], ["W", 0.168, 0.1725, 0.0478], ["S", 0.8371, 0.8424, 0.9899], ["S", 0.834, 0.8394, 0.1096], ["W", 0.3345, 0.5057, 0.0468], ["S", 0.0008, 0.1721, 0.9873], ["S", 0.0026, 0.1735, 0.1091], ["W", 0.5016, 0.8394, 0.047], ["S", 0.1668, 0.5062, 0.9866], ["S", 0.1691, 0.5064, 0.1084], ["W", 0.4997, 0.3388, 0.0489], ["S", 0.1678, 0.0035, 0.9878], ["S", 0.1688, 0.0068, 0.1092], ["W", 0.6678, 0.6722, 0.0483], ["S", 0.3344, 0.3379, 0.9864], ["S", 0.3333, 0.3402, 0.1086], ["W", 0.8344, 0.0076, 0.0487], ["S", 0.5035, 0.6725, 0.9858], ["S", 0.5003, 0.6724, 0.1079], ["W", 0.669, 0.1724, 0.0489], ["S", 0.3334, 0.8386, 0.9868], ["S", 0.335, 0.8382, 0.1085], ["W", 0.8349, 0.5051, 0.0491], ["S", 0.5025, 0.1738, 0.989], ["S", 0.5007, 0.1719, 0.1094], ["W", 0.0017, 0.8384, 0.0493], ["S", 0.6675, 0.5036, 0.9889], ["S", 0.6674, 0.5053, 0.1091], ["W", 0.0018, 0.3392, 0.048], ["S", 0.6686, 0.0077, 0.987], ["S", 0.6663, 0.0043, 0.1091], ["O", 0.9715, 0.3159, 0.6923], ["Tm", 0.569, 0.9639, 0.8396], ["Tm", 0.705, 0.6865, 0.516], ["O", 0.3589, 0.6966, 0.61], ["Tm", 0.4752, 0.5727, 0.6286], ["Tm", 0.024, 0.3516, 0.7804], ["O", 0.9627, 0.5181, 0.786], ["Tm", 0.3674, 0.0408, 0.7405], ["O", 0.1117, 0.2965, 0.3669], ["O", 0.5048, 0.6423, 0.7048], ["Tm", 0.0023, 0.8635, 0.3574], ["O", 0.6715, 0.6529, 0.2169], ["O", 0.8963, 0.8753, 0.5216], ["O", 0.1635, 0.2739, 0.7639], ["O", 0.3934, 0.0558, 0.6028], ["Tm", 0.6267, 0.1434, 0.373], ["O", 0.1996, 0.0366, 0.69], ["Tm", 0.8433, 0.2402, 0.6103], ["O", 0.7079, 0.9016, 0.8699], ["Tm", 0.2839, 0.4998, 0.3479], ["Tm", 0.9954, 0.8572, 0.7182], ["O", 0.0844, 0.7309, 0.8691], ["Tm", 0.0178, 0.5667, 0.5439], ["Tm", 0.0064, 0.0909, 0.489], ["O", 0.3942, 0.517, 0.4151], ["Tm", 0.4903, 0.9272, 0.6182], ["O", 0.811, 0.5676, 0.5448], ["O", 0.7239, 0.7296, 0.3757], ["O", 0.4813, 0.2843, 0.5284], ["O", 0.492, 0.9262, 0.5335], ["Tm", 0.0768, 0.8643, 0.4823], ["O", 0.4217, 0.7388, 0.8311], ["O", 0.3669, 0.7204, 0.366], ["O", 0.1646, 0.4407, 0.8441], ["O", 0.4844, 0.4576, 0.8252], ["O", 0.8155, 0.2189, 0.3254], ["O", 0.6556, 0.3907, 0.7604], ["O", 0.5932, 0.466, 0.6465], ["Tm", 0.8446, 0.9448, 0.6041], ["Tm", 0.686, 0.0263, 0.4826], ["O", 0.9782, 0.7112, 0.4206], ["O", 0.4409, 0.0487, 0.8788], ["O", 0.4053, 0.511, 0.5433], ["O", 0.0586, 0.4087, 0.5818], ["Tm", 0.2061, 0.7373, 0.4005], ["O", 0.5678, 0.1154, 0.7824], ["O", 0.1219, 0.1097, 0.8742], ["O", 0.6933, 0.2526, 0.6691], ["O", 0.2687, 0.8641, 0.786], ["O", 0.6287, 0.5087, 0.4625], ["O", 0.7669, 0.6727, 0.8961], ["O", 0.2097, 0.5887, 0.7382], ["Tm", 0.1898, 0.3262, 0.5716], ["Tm", 0.8812, 0.6381, 0.8335], ["Tm", 0.7345, 0.7201, 0.2899], ["O", 0.7134, 0.0195, 0.6404], ["O", 0.2608, 0.3978, 0.6486], ["Tm", 0.8369, 0.4456, 0.7151], ["Tm", 0.5549, 0.2737, 0.6105], ["O", 0.1253, 0.7934, 0.5539], ["Tm", 0.8435, 0.9536, 0.8023], ["O", 0.9579, 0.542, 0.6391], ["O", 0.1968, 0.0674, 0.5221], ["Tm", 0.0602, 0.3907, 0.4413], ["O", 0.6788, 0.7251, 0.5952], ["Tm", 0.5535, 0.2784, 0.8266], ["Tm", 0.4014, 0.0575, 0.5098], ["Tm", 0.6994, 0.3614, 0.4927], ["Tm", 0.6103, 0.5504, 0.7437], ["O", 0.7005, 0.2579, 0.5631], ["Tm", 0.1467, 0.5187, 0.6606], ["Tm", 0.1906, 0.9529, 0.8479], ["O", 0.8954, 0.9361, 0.3093], ["O", 0.5893, 0.1488, 0.4585], ["Tm", 0.3995, 0.3919, 0.4764], ["Tm", 0.5541, 0.7509, 0.3995], ["O", 0.9195, 0.9968, 0.7157], ["Tm", 0.2625, 0.3121, 0.8338], ["O", 0.7428, 0.4195, 0.8696], ["Tm", 0.3837, 0.6995, 0.5229], ["O", 0.8442, 0.0909, 0.5457], ["O", 0.0811, 0.5207, 0.369], ["O", 0.8963, 0.1664, 0.4427], ["O", 0.9121, 0.4251, 0.4821], ["O", 0.1719, 0.307, 0.4888], ["Tm", 0.4273, 0.7551, 0.7429], ["Tm", 0.7681, 0.5753, 0.398], ["O", 0.1898, 0.8678, 0.3389], ["O", 0.3312, 0.1538, 0.8038], ["Tm", 0.1142, 0.186, 0.6914], ["Tm", 0.9122, 0.1082, 0.3612], ["Tm", 0.7029, 0.0889, 0.7241], ["Tm", 0.8931, 0.4377, 0.328], ["O", 0.0005, 0.8726, 0.8015], ["O", 0.9596, 0.8415, 0.6338], ["O", 0.6646, 0.9763, 0.3967], ["O", 0.7228, 0.7097, 0.7974], ["O", 0.2765, 0.9118, 0.4524], ["O", 0.8279, 0.6384, 0.711], ["O", 0.4878, 0.5817, 0.3026], ["Tm", 0.1875, 0.646, 0.8243], ["Tm", 0.5871, 0.6764, 0.8605], ["O", 0.8452, 0.1555, 0.7927], ["Tm", 0.1642, 0.9763, 0.6007], ["O", 0.1933, 0.6102, 0.4817], ["O", 0.069, 0.1245, 0.6071], ["O", 0.8546, 0.6221, 0.3173], ["O", 0.0251, 0.9946, 0.4203], ["O", 0.4523, 0.0807, 0.3256], ["O", 0.5864, 0.7797, 0.4819], ["O", 0.6379, 0.904, 0.7678], ["O", 0.7363, 0.3732, 0.3844], ["Tm", 0.8145, 0.6268, 0.6246], ["O", 0.4599, 0.9349, 0.6983], ["H", 0.4841, 0.5691, 0.2651], ["H", 0.6592, 0.6209, 0.1818], ["H", 0.2869, 0.9468, 0.3321], ["H", 0.4532, 0.096, 0.2889], ["H", 0.4474, 0.0582, 0.9162], ["H", 0.8185, 0.7555, 0.9174], ["H", 0.7423, 0.4331, 0.9066], ["H", 0.0756, 0.1091, 0.9062]]}, "structure_after_r2scan": {"lattice_angstrom": [[10.97, 0.0, 0.0], [-5.485, 9.5, 0.0], [0.0, 0.0, 25.676]], "sites_fractional": [["W", 0.1352, 0.6712, 0.0525], ["S", 0.8019, 0.3377, 0.992], ["S", 0.8032, 0.3381, 0.1142], ["W", 0.3023, 0.0041, 0.0534], ["S", 0.9677, 0.6706, 0.9919], ["S", 0.9691, 0.6706, 0.1144], ["W", 0.1354, 0.171, 0.0528], ["S", 0.8035, 0.8405, 0.9929], ["S", 0.8026, 0.8391, 0.1141], ["W", 0.3017, 0.5044, 0.0517], ["S", 0.9691, 0.1713, 0.9914], ["S", 0.9695, 0.1722, 0.1139], ["W", 0.4691, 0.8386, 0.052], ["S", 0.1348, 0.505, 0.9908], ["S", 0.1363, 0.5049, 0.1134], ["W", 0.4683, 0.3383, 0.0536], ["S", 0.135, 0.0022, 0.9926], ["S", 0.1356, 0.0048, 0.1143], ["W", 0.6363, 0.6717, 0.0528], ["S", 0.3024, 0.3372, 0.9913], ["S", 0.301, 0.3388, 0.1139], ["W", 0.8026, 0.0058, 0.053], ["S", 0.4704, 0.6716, 0.9905], ["S", 0.4673, 0.671, 0.1125], ["W", 0.6358, 0.1715, 0.0534], ["S", 0.3016, 0.8382, 0.9913], ["S", 0.3026, 0.8371, 0.1137], ["W", 0.802, 0.5044, 0.0532], ["S", 0.469, 0.1725, 0.9929], ["S", 0.4687, 0.1713, 0.1146], ["W", 0.9685, 0.8371, 0.0535], ["S", 0.6342, 0.5031, 0.9924], ["S", 0.6356, 0.5052, 0.1144], ["W", 0.9694, 0.3384, 0.0525], ["S", 0.6364, 0.0064, 0.9914], ["S", 0.6348, 0.0038, 0.114], ["O", 0.9768, 0.3107, 0.6947], ["Tm", 0.5939, 0.9741, 0.8372], ["Tm", 0.7078, 0.6782, 0.5145], ["O", 0.3673, 0.6919, 0.6088], ["Tm", 0.4846, 0.5701, 0.6278], ["Tm", 0.0266, 0.3449, 0.7831], ["O", 0.97, 0.5159, 0.7883], ["Tm", 0.3846, 0.0458, 0.736], ["O", 0.1149, 0.2923, 0.3644], ["O", 0.5111, 0.637, 0.7047], ["Tm", 0.0161, 0.866, 0.3563], ["O", 0.6565, 0.7107, 0.2164], ["O", 0.9012, 0.8695, 0.5208], ["O", 0.158, 0.2586, 0.766], ["O", 0.4032, 0.0541, 0.6022], ["Tm", 0.6337, 0.1386, 0.3705], ["O", 0.2104, 0.04, 0.6884], ["Tm", 0.8513, 0.2361, 0.6062], ["O", 0.7225, 0.9, 0.8696], ["Tm", 0.289, 0.4963, 0.3464], ["Tm", 0.0125, 0.858, 0.718], ["O", 0.1003, 0.7364, 0.8688], ["Tm", 0.0273, 0.5627, 0.5437], ["Tm", 0.013, 0.0878, 0.488], ["O", 0.3992, 0.512, 0.4133], ["Tm", 0.5017, 0.9253, 0.6155], ["O", 0.817, 0.5603, 0.5433], ["O", 0.7508, 0.7382, 0.3716], ["O", 0.491, 0.2823, 0.5264], ["O", 0.4982, 0.9196, 0.5311], ["Tm", 0.0806, 0.8578, 0.4819], ["O", 0.4358, 0.7454, 0.8301], ["O", 0.374, 0.7166, 0.3651], ["O", 0.1793, 0.4425, 0.8437], ["O", 0.4988, 0.4586, 0.8233], ["O", 0.8205, 0.2111, 0.3225], ["O", 0.6664, 0.3888, 0.7579], ["O", 0.6054, 0.4661, 0.6477], ["Tm", 0.8532, 0.9406, 0.6025], ["Tm", 0.6922, 0.0185, 0.4797], ["O", 0.9892, 0.7085, 0.4177], ["O", 0.4613, 0.0567, 0.8772], ["O", 0.4207, 0.5096, 0.5413], ["O", 0.0704, 0.4045, 0.5813], ["Tm", 0.2136, 0.734, 0.3999], ["O", 0.5811, 0.1159, 0.7796], ["O", 0.1651, 0.1218, 0.8803], ["O", 0.7029, 0.2501, 0.6666], ["O", 0.2741, 0.8647, 0.7805], ["O", 0.6371, 0.5051, 0.4583], ["O", 0.7753, 0.6761, 0.8998], ["O", 0.2175, 0.5862, 0.7378], ["Tm", 0.2015, 0.3223, 0.5699], ["Tm", 0.894, 0.6417, 0.8342], ["Tm", 0.7526, 0.7244, 0.2866], ["O", 0.7247, 0.0177, 0.6383], ["O", 0.2692, 0.3935, 0.6481], ["Tm", 0.8487, 0.4423, 0.714], ["Tm", 0.5659, 0.2732, 0.608], ["O", 0.1341, 0.7915, 0.5537], ["Tm", 0.8552, 0.9517, 0.7996], ["O", 0.9664, 0.535, 0.6371], ["O", 0.2027, 0.0654, 0.5207], ["Tm", 0.0663, 0.3867, 0.4396], ["O", 0.6886, 0.7207, 0.5945], ["Tm", 0.5676, 0.2793, 0.8246], ["Tm", 0.4099, 0.0532, 0.5082], ["Tm", 0.7085, 0.3565, 0.4888], ["Tm", 0.6261, 0.5522, 0.7414], ["O", 0.7028, 0.2449, 0.5597], ["Tm", 0.1572, 0.5155, 0.6598], ["Tm", 0.2088, 0.9566, 0.8447], ["O", 0.915, 0.9375, 0.3048], ["O", 0.5948, 0.1414, 0.4558], ["Tm", 0.4065, 0.3848, 0.4736], ["Tm", 0.5663, 0.7438, 0.3934], ["O", 0.9282, 0.9938, 0.7151], ["Tm", 0.2772, 0.3128, 0.8318], ["O", 0.7478, 0.4277, 0.872], ["Tm", 0.3918, 0.6932, 0.5197], ["O", 0.8505, 0.0859, 0.5437], ["O", 0.0911, 0.5182, 0.3677], ["O", 0.903, 0.1629, 0.4407], ["O", 0.9212, 0.4183, 0.4836], ["O", 0.1801, 0.3064, 0.4869], ["Tm", 0.4381, 0.7561, 0.7416], ["Tm", 0.7796, 0.5722, 0.394], ["O", 0.2012, 0.8632, 0.3362], ["O", 0.3475, 0.1573, 0.8008], ["Tm", 0.1203, 0.1854, 0.6906], ["Tm", 0.917, 0.1006, 0.3595], ["Tm", 0.7177, 0.0871, 0.7208], ["Tm", 0.9042, 0.4296, 0.3251], ["O", 0.0133, 0.8775, 0.8026], ["O", 0.9706, 0.8402, 0.6339], ["O", 0.6745, 0.9715, 0.3931], ["O", 0.7377, 0.71, 0.7976], ["O", 0.281, 0.9107, 0.4509], ["O", 0.8448, 0.6384, 0.7109], ["O", 0.5111, 0.6002, 0.3078], ["Tm", 0.1994, 0.6475, 0.8224], ["Tm", 0.595, 0.6756, 0.8575], ["O", 0.8451, 0.149, 0.7968], ["Tm", 0.1738, 0.9763, 0.5996], ["O", 0.1994, 0.6079, 0.4796], ["O", 0.0761, 0.1215, 0.6061], ["O", 0.855, 0.6053, 0.3113], ["O", 0.0303, 0.9916, 0.4189], ["O", 0.4609, 0.0911, 0.3228], ["O", 0.5949, 0.7755, 0.4777], ["O", 0.6504, 0.901, 0.7657], ["O", 0.754, 0.3682, 0.385], ["Tm", 0.8262, 0.6255, 0.6235], ["O", 0.4761, 0.9359, 0.6964], ["H", 0.5047, 0.6268, 0.2722], ["H", 0.5977, 0.6911, 0.1866], ["H", 0.2965, 0.9432, 0.3289], ["H", 0.4577, 0.1116, 0.2867], ["H", 0.4651, 0.0637, 0.9146], ["H", 0.8239, 0.7736, 0.9103], ["H", 0.7357, 0.4561, 0.9062], ["H", 0.1003, 0.1113, 0.9074]]}, "definitions": "The barrier for holes is the channel's valence edge less the insulator's, and that for electrons is the insulator's conduction edge less the channel's. By our own rule, the glass's valence edge passes over one filled level for every 20 anions, which in oxides usually puts it 0.2 to 0.7 eV under the highest, and with nitrogen can put it further. Its conduction edge passes over up to as many empty levels that are spread over fewer than ten atoms.", "run_times": ["r²SCAN and HSE06 on the channel in our DFT code, 2 runs (3 to 12 atoms): 22 to 28 s each on 16 vCPUs (AMD EPYC, Intel Xeon).", "melt, quench and vibrations of the glass with PET-MAD, 6 runs (100 atoms): 1,040 to 2,305 s each on 4 vCPUs (AMD EPYC, Intel Xeon).", "r²SCAN relaxation of the glass in our DFT code, 6 runs (100 atoms): 101 to 878 s each on 16 vCPUs (AMD EPYC, Intel Xeon).", "levels of the glass in our DFT code, once with HSE06 and twice with dielectric-dependent PBE0, 6 runs (100 atoms): 205 to 472 s each on 16 vCPUs (AMD EPYC, Intel Xeon).", "melt and quench of the film with PET-MAD, 16 runs (122 atoms): 722 to 2,474 s each on 4 vCPUs (AMD EPYC, Intel Xeon).", "relaxation of the sheet on the film with PET-MAD and D3, 16 runs (158 atoms): 423 to 664 s each on 4 vCPUs (AMD EPYC).", "r²SCAN+rVV10 relaxation of the stack in our DFT code, 16 runs (158 atoms): 76 to 179 s each on 16 vCPUs (AMD EPYC, Intel Xeon)."]}